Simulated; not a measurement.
{"formula": "FeNi5", "space_group": "C2/m", "property": "Bader charges", "method": {"name": "r²SCAN, with Bader's analysis of the density", "program": "our DFT code", "known_error": "In our tests on over 100 crystals, our DFT code's and VASP's mean charges of an element differed by 0.01 e in the median, and by about 0.3 e at most, in perchlorates, where our DFT code's match a calculation with all the electrons."}, "notes": ["A Bader charge is not an oxidation state: in a salt it's usually smaller, and in an alloy it also counts how the atoms share the space.", "Our own script averages the atoms' charges, and gives any maximum of the density on a bond between two like atoms of a non-metal or metalloid to those atoms.", "Electrons between the atoms, as in an electride, count as an atom's unless the density has a maximum there.", "The remaining notes are on the crystal's structure and ground state.", "r²SCAN puts the magnetic metals Cr, Fe and Co too low in energy beside many of their compounds, so one that has been made can seem unstable, most of all where that element is among its competing phases.", "r²SCAN can give a metal moments that are too large, or that the real one lacks, and can choose the wrong order."], "caution": "The crystal's structure or ground state is in some doubt; see the notes after the results.", "structure": {"cell": {"a": 4.278, "b": 7.452, "c": 4.275, "beta": 109.16}, "sites": [["Fe", "2a", 0, 0, 0], ["Ni", "2d", 0, 0.5, 0.5], ["Ni", "4g", 0, 0.3342, 0], ["Ni", "4h", 0, 0.1685, 0.5]], "relaxed_in": "r²SCAN", "starting_structure": "a calculated one from the Alexandria database"}, "values": {"mean_charges_e": {"Fe": 0.49, "Ni": -0.1}, "mean_basin_volumes_Å3": {"Fe": 10.1, "Ni": 10.9}}, "ground_state": {"method": "r²SCAN", "program": "our DFT code", "energy_above_hull_meV_per_atom": 30, "magnetic_order": "ferromagnetic"}, "notes_on_the_results": {"notes": ["The remaining notes are on the crystal's structure and ground state.", "Another structure of this formula, one from Alexandria in space group Cmmm, lies 28 meV per atom below the crystal."]}, "run_times": {"this_property": ["Our DFT code, r²SCAN single point with Bader charges (6 atoms, 1,584 k-points, spin-polarised): 75 s on 16 vCPUs (AMD EPYC)."]}}